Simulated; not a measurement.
{"formula": "Sr2FeO3I", "space_group": "P4/nmm", "property": "magnetic ordering temperature, exchange couplings and magnons", "method": {"name": "r²SCAN linear response, with a classical Monte Carlo", "program": "The DFT code and UppASD 6.0.2"}, "notes": ["The spins are turned slightly, with all the electrons free to relax, and the energy is mapped on E = −Σ J e·e over pairs of unit vectors, so a positive J favours parallel spins.", "The response leaves out the U with which the crystal was relaxed.", "The Curie–Weiss temperature is much rougher than an ordering temperature, and can have the wrong sign where couplings compete.", "A coupling's neighbours are the number of such pairs that an atom of its first site has, on average.", "With the same couplings, quantum spins S would have mean-field and Curie–Weiss temperatures (S + 1)/S times as large as these classical ones.", "An element's sites are numbered as they come in the structure.", "The values leave out spin–orbit coupling.", "The remaining notes are on the crystal's structure and ground state.", "In our tests on oxides, the gap in r²SCAN with a U missed measured ones by 0.5 eV on average, and was about as often too wide as too narrow.", "With spin–orbit coupling a gap in r²SCAN+U+rVV10 is usually too narrow, so it needn't be nearer the real one than the gap without.", "r²SCAN+U+rVV10 can choose the wrong magnetic order, or give one to a crystal that really has none."], "caution": "Some of these results are doubtful; see the notes after them.", "values": {"neel_temperature_K": 316, "mean_field_temperature_K": 709, "curie_weiss_temperature_K": -664, "model_keeps_the_order": true, "magnon_bandwidth_meV": 78, "fastest_magnon_speed_km_per_s": 33, "mean_spins_with_what_they_induce_μB": {"Fe": 4.77}, "chief_couplings": [{"pair": "Fe–Fe", "distance_Å": 3.96, "neighbours": 4, "spins": "opposed", "J_meV": -44.1}, {"pair": "Fe–Fe", "distance_Å": 5.6, "neighbours": 4, "spins": "parallel", "J_meV": 1.1}, {"pair": "Fe–Fe", "distance_Å": 6.52, "neighbours": 4, "spins": "half opposed", "J_meV": -0.3}, {"pair": "Fe–Fe", "distance_Å": 7.91, "neighbours": 4, "spins": "parallel", "J_meV": 0.5}]}, "structure": {"origin_choice": 2, "cell": {"a": 3.956, "c": 16.45}, "sites": [["Sr", "2c", 0.25, 0.25, 0.0833], ["Sr", "2c", 0.25, 0.25, 0.2961], ["Fe", "2c", 0.25, 0.25, 0.8208], ["O", "2c", 0.25, 0.25, 0.9357], ["O", "4f", 0.75, 0.25, 0.1986], ["I", "2c", 0.25, 0.25, 0.5973]], "relaxed_in": "r²SCAN+U+rVV10 (U = 2.5 eV on Fe)", "starting_structure": "a calculated one from the Open Quantum Materials Database"}, "ground_state": {"method": "r²SCAN+U+rVV10", "program": "dft", "energy_above_hull_meV_per_atom": 0, "magnetic_order": "antiferromagnetic"}, "notes_on_the_results": {"notes": ["In this calculation it is an insulator. The moment on O1 (0.25 μB) counts as induced, and not as a spin. Induced moments are by Hirshfeld's partitioning.", "All of one atom's couplings add up to: Fe +183 meV. In such a sum each counts as positive where it favours this order. The model fades them out between 7 and 14 Å, and each sum is of the faded ones, though the chief couplings are given whole. In the model, parallel spins lie 177 meV per spin above this order, with the structure held.", "In the model this order is stable against every small turn, so no spiral, canting or other order lies lower.", "In one direction its order has next to no stiffness, since its layers or chains are hardly coupled or since couplings cancel, and a lone layer or chain of such spins never quite orders. So the Monte Carlo's figure is only an estimate: the temperature at which the order spreads across the finite sample that was simulated, or across one of its layers. Whether and where the real crystal orders would depend on its anisotropy and on quantum fluctuations, which are left out.", "The magnons are from linear spin-wave theory without anisotropy. The long waves' speed in the slowest direction couldn't be settled.", "The response is on a k-mesh of 36 points, with a smearing of 0.05 eV.", "For Cr, Mn, Fe and Ni, r²SCAN's couplings are usually too strong (judging by Alaei et al., arXiv:2504.15764). Classical spins order too low, which partly hides that in the temperature.", "The remaining notes are on the crystal's structure and ground state.", "The ground state's band edges weren't searched for again with spin–orbit coupling, so its gap with that may be too wide."]}, "run_times": {"this_property": ["r²SCAN single point (28 atoms, 32 k-points, spin-polarised, light settings): 19 s on 16 vCPUs (Intel Xeon).", "r²SCAN single point with exchange couplings (28 atoms, 36 k-points, spin-polarised): 2.8 min on 16 vCPUs (Intel Xeon).", "UppASD, classical Heisenberg Monte Carlo temperature scan with the model's ground state and spin waves (4 spins and 168 couplings per cell, supercells of some thousands of spins): 3.9 min on 2 vCPUs (AMD EPYC).", "Together these used 57 vCPU-minutes."]}}